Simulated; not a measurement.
{"formula": "Ba2FeAs2O6", "space_group": "C2/m", "property": "band gap and magnetic moments under pressure", "method": {"name": "r²SCAN+U (U = 2.5 eV on Fe), from cells of slightly less and more volume with the shape and atoms relaxed, at 0 K", "program": "dft", "known_error": "In our tests of r²SCAN on nine mostly stiff crystals without moments, the gap's dE/d ln V was on average 1.0 eV from the measured one and its dE/dP 7 meV per GPa, though a soft crystal's error per GPa can be many times that, and those tests say nothing of a magnet's slopes."}, "notes": ["The remaining notes are on the crystal's structure and ground state.", "In our tests on oxides, the gap in r²SCAN with a U missed measured ones by 0.5 eV on average, and was about as often too wide as too narrow.", "r²SCAN+U can choose the wrong magnetic order, or give one to a crystal that really has none."], "caution": "The crystal's structure or ground state is in some doubt; see the notes after the results.", "values": {"gap_slope_with_pressure_meV_per_GPa": -85.9, "gap_slope_with_log_volume_eV": 2.87, "least_direct_gap_slope_with_log_volume_eV": 2.83, "log_moment_slope_with_log_volume": -0.01, "hydrostatic_bulk_modulus_GPa": 33.4}, "structure": {"cell": {"a": 9.81, "b": 5.851, "c": 6.961, "beta": 92.38}, "sites": [["Ba", "4i", 0.3293, 0, 0.8286], ["Fe", "2a", 0, 0, 0], ["As", "4i", 0.3354, 0, 0.299], ["O", "4i", 0.1759, 0, 0.1693], ["O", "8j", 0.0888, 0.2728, 0.823]], "relaxed_in": "r²SCAN+U (U = 2.5 eV on Fe)", "starting_structure": "a calculated one from the Alexandria database"}, "ground_state": {"method": "r²SCAN+U", "program": "dft", "energy_above_hull_meV_per_atom": 111, "band_gap_eV": 2.53, "magnetic_order": "ferromagnetic", "kind_of_order_is_decided_in_this_method": false}, "notes_on_the_results": {"notes": ["With 2% less and more volume (steps of 0.02 in ln V), and the shape and atoms relaxed, in the same magnetic order, the pressure changes by +0.72 and −0.61 GPa, which is a bulk modulus of 33.4 GPa. Each 1% of volume changes a by 0.14%, b by 0.22% and c by 0.62%, and the angles too.", "The r²SCAN+U gap changes by −54 meV when squeezed and by +60 meV when stretched, so dE/d ln V is 2.87 eV and dE/dP is −85.9 meV per GPa.", "The least direct gap changes by −56 meV when squeezed and by +57 meV when stretched, so its dE/d ln V is 2.83 eV and its dE/dP is −84.6 meV per GPa.", "The integral of the spin density's size, which is 0.37 μB per atom, changes by +0.01% when squeezed and by −0.01% when stretched, so d ln m/d ln V is −0.01. The net moment doesn't change.", "The remaining notes are on the crystal's structure and ground state.", "The magnetic order is undecided, since the lowest states are too close to rank with confidence."]}, "run_times": {"this_property": ["r²SCAN+U relaxation in a fixed cell, 9 runs (11 atoms, 192 k-points, spin-polarised): from 21 s (2 steps) to 51 s (6 steps) on 16 vCPUs (AMD EPYC), summing to 5.1 min.", "r²SCAN+U single point with band energies, 3 runs (11 atoms, 192 k-points, spin-polarised): from 17 s (bands at 55 k-points) to 22 s (bands at 64 k-points) on 16 vCPUs (AMD EPYC), summing to 57 s.", "Together these used 97 vCPU-minutes."]}}